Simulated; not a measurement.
{"formula": "Sr3W2O9", "space_group": "C2/c", "property": "quasiparticle band gap", "method": {"name": "G₀W₀ from r²SCAN, without phonons or spin–orbit coupling, but for the values that name the coupling", "program": "dft", "known_error": "In our tests on 47 oxides of early transition metals, G₀W₀ from r²SCAN was nearly always too wide: by 0.3 eV on average against ten band gaps, and by 1.2 against 37 edges of absorption. With Ti, V or Cr that is probably partly because our basis is incomplete."}, "notes": ["For the gap with spin–orbit coupling, each band edge is moved as the coupling moves it in r²SCAN.", "Excitons absorb light below this gap: by some tens of meV in a covalent semiconductor, by up to several tenths of an eV in an oxide, and by 1 to 4 eV where molecular ions or separate groups, such as NO₂⁻ or VO₄³⁻, hold them.", "The DFT code gives the quasiparticle levels, and our own scripts extrapolate them in plane waves and k-points and interpolate them onto a denser mesh of k-points.", "Coordinates of k are in the reciprocal axes of the conventional cell.", "The remaining notes are on the crystal's structure and ground state.", "The measured crystal that matches it was made under high pressure, and may be only metastable at normal pressure."], "caution": "Some of these results are doubtful; see the notes after them.", "structure": {"cell": {"a": 9.666, "b": 5.585, "c": 13.778, "beta": 103.15}, "sites": [["Sr", "4e", 0, 0.2405, 0.25], ["Sr", "8f", 0.1036, 0.2517, 0.5629], ["W", "8f", 0.1988, 0.259, 0.844], ["O", "4e", 0, 0.7472, 0.25], ["O", "8f", 0.1163, 0.2061, 0.0906], ["O", "8f", 0.1202, 0.4829, 0.9124], ["O", "8f", 0.158, 0.0075, 0.4061], ["O", "8f", 0.2441, 0.4295, 0.2614]], "relaxed_in": "r²SCAN", "starting_structure": "a measured one from the Crystallography Open Database"}, "values": {"band_gap_eV": 4.78, "gap_type": "direct, or nearly so", "valence_top_at": "Γ", "conduction_bottom_at": "Γ", "least_direct_gap_eV": 4.78, "numerical_error_eV": 0.07, "quasiparticle_weight_at_valence_top": 0.75, "quasiparticle_weight_at_conduction_bottom": 0.8, "gap_between_the_same_states_in_r²SCAN_eV": 3.32, "gap_between_the_same_states_with_bare_exchange_eV": 13.1, "band_gap_with_spin_orbit_eV": 4.7, "least_direct_gap_with_spin_orbit_eV": 4.7}, "ground_state": {"method": "r²SCAN", "program": "dft", "energy_above_hull_meV_per_atom": 17, "band_gap_eV": 3.31, "band_gap_with_spin_orbit_eV": 3.24, "magnetic_order": "none"}, "notes_on_the_results": {"notes": ["Other k-points, in another valley or along a flat band, lie so near an edge in energy that whether the gap is direct is too close to tell. Taken at face value, the valence band is about as high at a point near k = (0.06, 0.23, −0.11) as at Γ.", "On 15 k-points, with the screening and the empty bands cut off at 100 eV, G₀W₀'s gap is an unconverged 4.60 eV. Extrapolating the mesh, from 9 and 15 points, changes that by −0.01 eV. Extrapolating the basis, by runs with harder PAW files and cutoffs of up to 260 eV on a coarser mesh, and by a remainder that is fitted to higher cutoffs in small cells, changes it by +0.18 eV. The numerical error is about ±0.07 eV, mostly from the basis."]}, "run_times": {"this_property": ["G₀W₀@r²SCAN quasiparticle energies with their ground state, 4 runs (28 atoms): from 24 s (9 k-points, 934 bands, 100 eV screening cutoff) to 67 s (4 k-points, 1,883 bands, 165 eV screening cutoff) on 16 vCPUs (AMD EPYC), summing to 2.5 min.", "G₀W₀@r²SCAN quasiparticle energies with their ground state (28 atoms, 4 k-points, 934 bands, 100 eV screening cutoff): 36 s on 4 vCPUs (AMD EPYC).", "G₀W₀@r²SCAN quasiparticle energies with their ground state (28 atoms, 4 k-points, 3,587 bands, 260 eV screening cutoff): 5.5 min on 60 vCPUs (Intel Xeon).", "r²SCAN single point with band energies, 2 runs (28 atoms, 30 k-points): 15 s (bands at 1 k-point) and 19 s (bands at 6 k-points) on 4 vCPUs (AMD EPYC).", "r²SCAN+SOC single point with band energies (28 atoms, 30 k-points, with a search for the band edges over many further k-points): 43 s on 16 vCPUs (AMD EPYC).", "Together these used 6.5 vCPU-hours."]}}